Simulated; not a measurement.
{"title": "The residual resistivity of Os2Al3 (Os2Al3 type) with vacancies on sites of Al, 6.0 for each 100 of all its sites, which is 10% of its Al sites", "composition, at.%": {"Al": 57.4, "Os": 42.6}, "the perfect crystal": "Os2Al3 (Os2Al3 type), I4/mmm (139)", "series": ["The residual resistivity of Os2Al3 (Os2Al3 type) with vacancies on sites of Al", "The residual resistivity of Os2Al3 (Os2Al3 type) with defects, about 6 for each 100 of all the crystal's sites", "The residual resistivity of aluminides with vacancies on sites of Al, about 6 for each 100 of all the crystal's sites"], "method": "The Kubo–Greenwood formula, summed by our own script on the levels and velocities of plane-wave PAW DFT in VASP 6.6.1, in r²SCAN, PBEsol and LDA, all on structures that PBEsol relaxed at 400 eV on 2×2×2 k-points. Each method has one self-consistent run on each cell, on 8 other inequivalent k-points, at 400 eV, with a Gaussian smearing of 0.1 eV and the PBE PAW datasets Al and Os. The runs have no spin, and no moments were tried. A periodic cell conducts perfectly by itself, so each one's conductivity, as a mean over directions, was summed with an added scattering rate η of 0.1 to 0.5 eV (a Lorentzian's half width), and fitted to 1/(ρ + aη) + cη. The result is the cells' mean ρ, and the extrapolation is our own. The atoms are at rest, so it leaves out phonons, as well as grain boundaries, surfaces, spin–orbit coupling and localisation beyond the cell.", "structures found by": "Three supercells of different shapes each had 120 Al and 80 Os sites. In each, 12 random Al atoms were taken out. Each cell was shaken and relaxed on the learned potential PET-MAD, and PBEsol then relaxed its atoms and its cell. The disorder is frozen in, and wasn't annealed. We didn't calculate whether the crystal would hold so much, or would hold it in this form, so a real film may instead have other defects, clusters or a second phase.", "our tests": "We compared about 680 of our results with about 3 defects for each 100 sites, in PBEsol, with the dilute limit by another method and program, which they needn't match exactly. In hosts with ample carriers, about 530 defects with no spin gave a median of 0.99 times that limit, with four fifths between 0.78 and 1.22 times, and all between 0.3 and 2.5. Another 70 weak scatterers, whose limit is under 5 µΩ·cm, gave 0.8 to 2.3 times, and 34 that were run with spin 0.2 to 1.9. In semimetals and other hosts with few carriers, 46 gave 0.1 to 3.3 times. That leaves out the cases that we call unresolved and ten whose guests lay in another place, and no larger amount was compared. The functionals share these errors, so their spread is no bound on them.", "lab check": "This method narrowly passed its lab check on crystals. r²SCAN (or PBEsol, for three with moments) was off by a factor of 1.32 on average, where our limit for passing is 1.35, against the measured residual resistivities of 21 crystals with 2 to 26% of vacancies or solutes. It gave 0.6 to 1.3 times the measured value, but 3.5 times for one nitride whose perfect crystal is unstable. It put in the right order all ten pairs that differ only in amount, and whose measured values differ by over 20%. None had interstitials or exchanged atoms, and none was of NiAl, TiN, Ru, Mo, Rh or Ir.", "doubts": ["Spin–orbit coupling, which these values lack, raised the resistivity of a lone defect of their sort by 28% in our other runs.", "Some of these results are doubtful; see the notes after them."], "results": {"r²SCAN": {"the residual resistivity, in µΩ·cm": 119, "the same from each cell alone, µΩ·cm": [119, 97.1, 141], "the same from η of 0.2 to 0.6 eV, µΩ·cm": 128, "the same for the perfect crystal, which should give zero, µΩ·cm": 2.3, "states at the Fermi level, per eV and atom": 0.46}, "PBEsol": {"the residual resistivity, in µΩ·cm": 108, "the same from each cell alone, µΩ·cm": [112, 82.9, 130], "the same from η of 0.2 to 0.6 eV, µΩ·cm": 117, "the same for the perfect crystal, which should give zero, µΩ·cm": 1.8, "states at the Fermi level, per eV and atom": 0.51, "the perfect crystal's states there": 0.36}, "LDA": {"the residual resistivity, in µΩ·cm": 106, "the same from each cell alone, µΩ·cm": [110, 82.2, 127], "the same from η of 0.2 to 0.6 eV, µΩ·cm": 114, "the same for the perfect crystal, which should give zero, µΩ·cm": 1.8, "states at the Fermi level, per eV and atom": 0.51, "the perfect crystal's states there": 0.35}}, "the methods' range, as % of their mean": 12, "the resistivity over the number of defects for each 100 of all the sites, µΩ·cm": {"r²SCAN": 20, "PBEsol": 18, "LDA": 18}, "the relaxed cells, in PBEsol": {"density, g/cm³": 11.3, "the perfect crystal's density, g/cm³": 11.2, "swelling over the perfect crystal with as many sites, % by volume (unsure by 0.5 points or more)": -2.6, "the largest principal strain of any cell against the perfect crystal, at equal volumes, % (unsure by up to 2 points)": 0.9, "rms move of the atoms from their sites, Å": 0.15, "shortest and typical distance from an atom of the first element to the nearest of the second, Å": {"Os–Os": [2.39, 2.96], "Os–Al": [2.45, 2.51], "Al–Al": [2.55, 2.64]}}, "the first cell": {"vectors, Å": [[6.149, 12.316, -0.004], [-12.248, 6.132, 0.002], [-0.004, -0.002, 14.114]], "atoms, Å": [["Al", -0.02, 0.01, 0.03], ["Al", -0.02, 0.01, 2.77], ["Al", -12.16, 6.16, 11.38], ["Al", 0.04, 15.36, 14.1], ["Al", -5.98, 3.13, 2.82], ["Al", -0.02, 15.34, 11.31], ["Al", -3.03, 3.09, 14.07], ["Al", -3.19, 3.24, 2.87], ["Al", -3.05, 3.06, 11.3], ["Al", -1.53, 1.57, 7.02], ["Al", -1.49, 1.52, 9.84], ["Al", -1.68, 1.46, 4.26], ["Al", -0.05, 3.07, 0.07], ["Al", -0.07, 3.09, 2.8], ["Al", 0.03, 3.07, 11.38], ["Al", -9.17, 6.1, 0.06], ["Al", -9.14, 6.17, 2.78], ["Al", -9.21, 6.12, 11.38], ["Al", -7.62, 4.59, 7.03], ["Al", -7.7, 4.57, 9.81], ["Al", -7.57, 4.64, 4.31], ["Al", -6.21, 6.03, 14.03], ["Al", -5.89, 6.11, 2.87], ["Al", -6.19, 6.15, 11.33], ["Al", -4.53, 4.62, 7.14], ["Al", -4.63, 4.58, 9.82], ["Al", -2.98, 6.19, 14.1], ["Al", -3.19, 6.3, 2.74], ["Al", -3.06, 6.15, 11.33], ["Al", -1.55, 4.66, 7.01], ["Al", -1.52, 4.62, 9.83], ["Al", -1.63, 4.72, 4.31], ["Al", -0.02, 6.12, 14.11], ["Al", 0.05, 6.07, 2.74], ["Al", 0.01, 6.15, 11.37], ["Al", 1.51, 4.59, 7.05], ["Al", 1.56, 4.62, 9.85], ["Al", 1.66, 4.66, 4.19], ["Al", 2.92, 6.31, 0.11], ["Al", -9.16, 12.23, 11.45], ["Al", -10.71, 7.72, 7.04], ["Al", -10.65, 7.73, 9.84], ["Al", -10.73, 7.68, 4.27], ["Al", -9.11, 9.11, 2.71], ["Al", -9.09, 9.34, 11.5], ["Al", -7.59, 7.7, 7.03], ["Al", -7.69, 7.71, 9.85], ["Al", -7.54, 7.64, 4.28], ["Al", -6.13, 9.32, 2.74], ["Al", -6.14, 9.2, 11.45], ["Al", -4.64, 7.82, 7.13], ["Al", -4.61, 7.7, 9.87], ["Al", -3.17, 9.3, 14.02], ["Al", -3.3, 9.01, 2.81], ["Al", -3.15, 9.33, 11.4], ["Al", -1.51, 7.69, 7.05], ["Al", -1.54, 7.73, 9.89], ["Al", -1.35, 7.8, 4.19], ["Al", -0.01, 9.28, 11.46], ["Al", 1.56, 7.7, 7.11], ["Al", 1.54, 7.69, 9.9], ["Al", 1.61, 7.66, 4.14], ["Al", 3.22, 9.18, 14.03], ["Al", 2.81, 9.56, 2.85], ["Al", 3.11, 9.21, 11.34], ["Al", -7.62, 10.69, 7.0], ["Al", -7.54, 10.88, 9.88], ["Al", -7.79, 10.85, 4.21], ["Al", -6.16, 12.48, 0.21], ["Al", -6.17, 12.26, 2.76], ["Al", -4.55, 10.74, 6.99], ["Al", -4.71, 10.89, 9.87], ["Al", -4.51, 10.81, 4.24], ["Al", -2.92, 12.21, 2.59], ["Al", -2.99, 12.24, 11.37], ["Al", -1.56, 10.73, 7.05], ["Al", -1.51, 10.75, 9.84], ["Al", -1.49, 10.59, 4.15], ["Al", -0.02, 12.43, 14.09], ["Al", 0.23, 12.09, 2.74], ["Al", 0.0, 12.3, 11.36], ["Al", 1.61, 10.7, 7.21], ["Al", 1.53, 10.78, 9.85], ["Al", 3.09, 12.27, 0.04], ["Al", 3.09, 12.29, 11.33], ["Al", 4.67, 10.72, 7.07], ["Al", 4.68, 10.78, 9.86], ["Al", 4.53, 10.86, 4.23], ["Al", -7.68, 13.92, 7.01], ["Al", -7.53, 13.7, 9.92], ["Al", -7.82, 13.81, 4.21], ["Al", -6.15, 15.36, 0.08], ["Al", -6.13, 15.35, 2.82], ["Al", -6.05, 15.3, 11.4], ["Al", -4.54, 13.83, 6.98], ["Al", -4.67, 13.68, 9.86], ["Al", -4.52, 13.78, 4.23], ["Al", -3.03, 15.32, 0.04], ["Al", -2.95, 15.35, 2.84], ["Al", -3.12, 15.3, 11.34], ["Al", -1.55, 13.82, 9.75], ["Al", -1.3, 13.76, 4.38], ["Al", 1.47, 13.81, 7.07], ["Al", 1.54, 13.83, 9.8], ["Al", 1.67, 13.69, 4.18], ["Al", -4.58, 16.88, 7.03], ["Al", -4.56, 16.89, 9.81], ["Al", -4.53, 16.89, 4.28], ["Os", 6.13, 12.32, 5.54], ["Os", -12.21, 6.14, 8.56], ["Os", -5.9, 3.16, 5.49], ["Os", -0.03, 15.35, 8.49], ["Os", -3.17, 3.09, 5.54], ["Os", -3.03, 3.06, 8.55], ["Os", -1.52, 1.53, 12.62], ["Os", -1.7, 1.51, 1.57], ["Os", -0.03, 3.11, 5.49], ["Os", 0.01, 3.08, 8.57], ["Os", -9.15, 6.16, 5.55], ["Os", -9.18, 6.15, 8.53], ["Os", -7.7, 4.55, 12.58], ["Os", -7.59, 4.59, 1.57], ["Os", -5.78, 6.14, 5.49], ["Os", -6.15, 6.16, 8.55], ["Os", -4.61, 4.59, 12.54], ["Os", -4.57, 4.65, 1.32], ["Os", -3.36, 6.35, 5.42], ["Os", -3.06, 6.18, 8.56], ["Os", -1.53, 4.6, 12.61], ["Os", -1.6, 4.66, 1.54], ["Os", 0.05, 6.19, 5.5], ["Os", 0.0, 6.16, 8.56], ["Os", 1.52, 4.61, 12.69], ["Os", 1.64, 4.56, 1.49], ["Os", 3.04, 6.18, 5.69], ["Os", -9.14, 12.29, 8.6], ["Os", -10.66, 7.72, 12.69], ["Os", -10.73, 7.67, 1.5], ["Os", -9.17, 9.21, 5.53], ["Os", -9.14, 9.26, 8.57], ["Os", -7.72, 7.67, 12.69], ["Os", -7.48, 7.64, 1.51], ["Os", -6.08, 9.24, 5.47], ["Os", -6.14, 9.27, 8.6], ["Os", -4.6, 7.65, 12.62], ["Os", -4.76, 7.71, 1.2], ["Os", -3.05, 9.12, 5.5], ["Os", -3.09, 9.26, 8.61], ["Os", -1.55, 7.71, 12.61], ["Os", -1.34, 7.9, 1.52], ["Os", 0.13, 9.31, 5.64], ["Os", 0.0, 9.21, 8.58], ["Os", 1.54, 7.71, 12.62], ["Os", 1.3, 7.95, 1.46], ["Os", 2.97, 9.32, 5.52], ["Os", 3.12, 9.2, 8.66], ["Os", -7.44, 10.82, 12.91], ["Os", -7.85, 10.74, 1.27], ["Os", -6.15, 12.3, 5.45], ["Os", -6.12, 12.3, 8.33], ["Os", -4.83, 11.04, 12.69], ["Os", -4.58, 10.74, 1.43], ["Os", -2.93, 12.26, 5.52], ["Os", -3.07, 12.28, 8.53], ["Os", -1.54, 10.8, 12.73], ["Os", -1.33, 10.4, 1.43], ["Os", 0.25, 11.97, 5.44], ["Os", -0.02, 12.29, 8.52], ["Os", 1.57, 10.79, 12.71], ["Os", 1.09, 10.3, 1.09], ["Os", 3.01, 12.23, 5.72], ["Os", 3.13, 12.31, 8.57], ["Os", 4.66, 10.77, 12.6], ["Os", 4.57, 10.77, 1.53], ["Os", -7.57, 13.75, 12.62], ["Os", -7.81, 13.86, 1.62], ["Os", -6.13, 15.36, 5.48], ["Os", -6.09, 15.31, 8.57], ["Os", -4.58, 13.63, 12.67], ["Os", -4.53, 13.86, 1.56], ["Os", -2.95, 15.33, 5.55], ["Os", -3.08, 15.32, 8.54], ["Os", -1.55, 13.84, 12.62], ["Os", -1.4, 13.86, 1.56], ["Os", 1.56, 13.84, 12.58], ["Os", 1.65, 13.85, 1.51], ["Os", -4.57, 16.87, 12.66], ["Os", -4.54, 16.89, 1.54]]}, "notes_on_the_results": {"doubts": ["These vacancies began as plain ones. In our other runs a lone one on some or all of those sites is only metastable, as it's lower once an atom of the other element has moved into it. We didn't calculate that form's resistivity."]}, "run_times": ["relaxations with the learned potential PET-MAD, and not DFT, 4 runs (188 to 200 atoms): 30 to 1,624 s each on 4 vCPUs (AMD EPYC, Intel Xeon).", "PBEsol relaxation, in VASP, 5 runs (188 to 200 atoms): 738 to 2,757 s each on 32 vCPUs (AMD EPYC, Intel Xeon).", "r²SCAN single point with optical matrix elements, in VASP, 6 runs (188 to 200 atoms): 1,021 to 3,005 s each on 32 vCPUs (AMD EPYC).", "PBEsol single point with optical matrix elements, in VASP, 6 runs (188 to 200 atoms): 587 to 1,906 s each on 32 vCPUs (AMD EPYC, Intel Xeon).", "LDA single point with optical matrix elements, in VASP, 6 runs (188 to 200 atoms): 1,094 to 1,591 s each on 32 vCPUs (AMD EPYC)."]}